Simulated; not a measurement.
{"formula": "CsRbAuAs", "space_group": "P2_1/m", "property": "electric field gradients and quadrupole couplings", "method": {"name": "r²SCAN+rVV10", "program": "dft", "known_error": "These runs use's own PAW data, which differ from the ground state's."}, "notes": ["The gradients are for atoms at rest. Vzz is the tensor's principal value of largest size. A coupling is the size of eQVzz/h, for the isotope's tabulated quadrupole moment Q (Stone, IAEA, INDC(NDS)-0833, 2021).", "Spin–orbit coupling is left out, which can move the gradients at and beside Au. In our tests it moved some heavy elements' by next to nothing, and Bi's in Bi₂Se₃ by over half."], "caution": "The crystal's structure or ground state is in some doubt; see the notes after the results.", "values": {"sites": {"Cs": {"Vzz_1e21_V_per_m2": -7.79, "asymmetry": 0.63, "isotope": "133Cs", "quadrupole_coupling_size_MHz": 0.646, "highest_NQR_line_MHz": 0.133}, "Rb": {"Vzz_1e21_V_per_m2": -1.77, "asymmetry": 0.19, "isotope": "87Rb", "quadrupole_coupling_size_MHz": 5.73, "highest_NQR_line_MHz": 2.88}, "Au": {"Vzz_1e21_V_per_m2": -53.5, "asymmetry": 0.01, "Vzz_axis": "towards a neighbouring As", "isotope": "197Au", "quadrupole_coupling_size_MHz": 708, "highest_NQR_line_MHz": 354}, "As": {"Vzz_1e21_V_per_m2": -10.1, "asymmetry": 0.08, "isotope": "75As", "quadrupole_coupling_size_MHz": 75.6, "highest_NQR_line_MHz": 37.9}}}, "structure": {"cell": {"a": 6.37, "b": 6.495, "c": 6.879, "beta": 108.59}, "sites": [["Cs", "2e", 0.4573, 0.25, 0.833], ["Rb", "2e", 0.8103, 0.25, 0.5076], ["Au", "2a", 0, 0, 0], ["As", "2e", 0.2205, 0.25, 0.2619]], "relaxed_in": "r²SCAN+rVV10", "starting_structure": "a calculated one from the Open Quantum Materials Database"}, "ground_state": {"method": "r²SCAN+rVV10", "program": "dft", "energy_above_hull_meV_per_atom": 1, "magnetic_order": "none"}, "notes_on_the_results": {"notes": ["Among the atoms of Au, Vzz lies along 2 different directions.", "By Löwdin's projections in the DFT code, Au's d orbitals hold 9.69 electrons, and dxy + dx²−y² − (dxz + dyz)/2 − dz² is +0.17, with z along the axis of Vzz. These counts move charge from anions to cations, so they compare only between sites with like neighbours, and to about 0.03 electron. A positive imbalance makes Vzz more positive, but uneven p orbitals, which aren't counted, often outweigh it.", "The gradient at Au is less sure than the known error says. Those of linear gold(I) were 11 to 38% too small, and those of square-planar gold(III) up to 1.9 mm/s off, most of all where the measured one is near zero.", "The remaining notes are on the crystal's structure and ground state.", "At its size, the gap in r²SCAN+rVV10 is typically 20 to 40% too narrow, by our tests, and can be under half the real one."]}, "run_times": {"this_property": ["r²SCAN+rVV10 single point with electric field gradients (8 atoms, 150 k-points): 26 s on 4 vCPUs (Intel Xeon).", "r²SCAN+rVV10 single point (8 atoms, 150 k-points): 51 s on 4 vCPUs (Intel Xeon).", "Together these used 5.1 vCPU-minutes."]}}